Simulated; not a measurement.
{"formula": "PdP2", "space_group": "Pa-3", "property": "band gap under pressure", "method": {"name": "r²SCAN, from cells of slightly less and more volume with the shape and atoms relaxed, at 0 K", "program": "dft", "known_error": "In our tests of r²SCAN on nine mostly stiff crystals without moments, the gap's dE/d ln V was on average 1.0 eV from the measured one and its dE/dP 7 meV per GPa, though a soft crystal's error per GPa can be many times that."}, "caution": "The crystal's structure or ground state is in some doubt; see the notes after the results.", "structure": {"cell": {"a": 5.741}, "sites": [["Pd", "4a", 0, 0, 0], ["P", "8c", 0.3907, 0.3907, 0.3907]], "relaxed_in": "r²SCAN", "starting_structure": "a calculated one from the Alexandria database"}, "values": {"gap_slope_with_pressure_meV_per_GPa": 27.8, "gap_slope_with_log_volume_eV": -4.23, "least_direct_gap_slope_with_log_volume_eV": -2.99, "hydrostatic_bulk_modulus_GPa": 152}, "ground_state": {"method": "r²SCAN", "program": "dft", "energy_above_hull_meV_per_atom": 59, "band_gap_eV": 0.17, "magnetic_order": "none"}, "notes_on_the_results": {"notes": ["With 1% less and more volume (steps of 0.01 in ln V), and the shape and atoms relaxed, the pressure changes by +1.56 and −1.48 GPa, which is a bulk modulus of 152 GPa.", "The r²SCAN gap changes by +43 meV when squeezed and by −42 meV when stretched, so dE/d ln V is −4.23 eV and dE/dP is 27.8 meV per GPa.", "The least direct gap changes by +30 meV when squeezed and by −30 meV when stretched, so its dE/d ln V is −2.99 eV and its dE/dP is 19.7 meV per GPa.", "The remaining notes are on the crystal's structure and ground state.", "The crystal lies 59 meV per atom above another structure of this formula, one from the Materials Project in space group C2/c.", "In r²SCAN, a gap as narrow as this crystal's is often half the real one, or less."]}, "run_times": {"this_property": ["r²SCAN relaxation in a fixed cell, 3 runs (12 atoms, 250 k-points, 2 steps): 5 to 10 s each on 16 vCPUs, summing to 20 s.", "r²SCAN single point with band energies, 3 runs (12 atoms, 128 k-points, bands at 61 k-points): 14 to 21 s each on 4 vCPUs (Intel Xeon), summing to 55 s.", "Together these used 9.0 vCPU-minutes."]}}